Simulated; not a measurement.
{"formula": "SrMgNi4", "space_group": "F-43m", "property": "magnetic ordering temperature, exchange couplings and magnons", "method": {"name": "r²SCAN linear response, with a classical Monte Carlo", "program": "The DFT code and UppASD 6.0.2"}, "notes": ["The spins are turned slightly, with all the electrons free to relax, and the energy is mapped on E = −Σ J e·e over pairs of unit vectors, so a positive J favours parallel spins.", "The Curie–Weiss temperature is much rougher than an ordering temperature, and can have the wrong sign where couplings compete.", "A coupling's neighbours are the number of such pairs that an atom of its first site has, on average."], "caution": "Some of these results are doubtful; see the notes after them.", "values": {"curie_temperature_K": 207, "mean_field_temperature_K": 249, "curie_weiss_temperature_K": 249, "model_keeps_the_order": true, "magnon_bandwidth_meV": 492, "spin_wave_stiffness_meV_Å2": 754, "exchange_stiffness_pJ_per_m": 5.0, "mean_spins_with_what_they_induce_μB": {"Ni": 0.37}, "chief_couplings": [{"pair": "Ni–Ni", "distance_Å": 2.48, "neighbours": 3, "J_meV": 6.13}, {"pair": "Ni–Ni", "distance_Å": 2.54, "neighbours": 3, "J_meV": 7.23}, {"pair": "Ni–Ni", "distance_Å": 4.34, "neighbours": 12, "J_meV": 1.48}, {"pair": "Ni–Ni", "distance_Å": 5.01, "neighbours": 6, "J_meV": -0.99}, {"pair": "Ni–Ni", "distance_Å": 5.01, "neighbours": 6, "J_meV": 0.25}, {"pair": "Ni–Ni", "distance_Å": 6.61, "neighbours": 12, "J_meV": 0.57}, {"pair": "Ni–Ni", "distance_Å": 6.66, "neighbours": 12, "J_meV": 0.29}]}, "structure": {"cell": {"a": 7.09}, "sites": [["Sr", "4a", 0, 0, 0], ["Mg", "4c", 0.25, 0.25, 0.25], ["Ni", "16e", 0.6235, 0.6235, 0.6235]], "relaxed_in": "r²SCAN", "starting_structure": "a calculated one from the Alexandria database"}, "ground_state": {"method": "r²SCAN", "program": "dft", "energy_above_hull_meV_per_atom": 121, "magnetic_order": "ferromagnetic"}, "notes_on_the_results": {"notes": ["In this calculation it is a metal.", "All of one atom's couplings add up to: Ni +64.3 meV. The model fades them out between 12 and 24 Å, and each sum is of the faded ones, though the chief couplings are given whole.", "In the model this order is stable against every small turn, so no spiral, canting or other order lies lower.", "Moments this small change their size as they turn, which the model leaves out, so the temperatures may be wrong by a factor of two or more.", "The magnons are from linear spin-wave theory without anisotropy. The higher magnons would be broadened by the electrons' spin flips. The model holds these small moments at a fixed size, so its magnons may be far off.", "The response is on a k-mesh of 1,024 points, with a smearing of 0.1 eV.", "A metal's distant couplings converge slowly. In our test on 142 metals of up to 16 atoms, by the force theorem, a k-mesh 1.5 times as fine, with the couplings faded out by 36 Å, changed the mean-field temperature by a median 1%. It changed those stiffnesses and magnon speeds that we would give as values by a median 3%, and one in ten by over 14%, and it reversed the order's stability against small turns in 9 of the metals.", "The remaining notes are on the crystal's structure and ground state.", "DFT often gives a metal weak moments that the real one lacks, so this one's may not be real."]}, "run_times": {"this_property": ["r²SCAN single point (6 atoms, 6×6×6 k-mesh, spin-polarised, light settings): 8 s on 4 vCPUs (Intel Xeon).", "r²SCAN single point with exchange couplings (6 atoms, 1,024 k-points, spin-polarised): 14 min on 4 vCPUs (Intel Xeon).", "UppASD, classical Heisenberg Monte Carlo temperature scan with the model's ground state and spin waves (4 spins and 5,176 couplings per cell, supercells of some thousands of spins): 6.4 min on 4 vCPUs (Intel Xeon).", "Together these used 82 vCPU-minutes."]}}